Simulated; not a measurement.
{"material": "amorphous SiO₂/largely crystalline HfO₂ with an oxide layer of 50% Ca and 50% U", "family": "dipole layers between amorphous silica and largely crystalline hafnia", "design": {"dopant": "U", "codopant": "Ca", "share": 50}, "added_cations_1e14_per_cm2": {"Ca": 3.63, "U": 3.63}, "method": "Learned potentials made this structure. NEP89 quenched the two films, and PET-MAD relaxed them, and then, with every mass set to 25 u, melted the middle of the stack at 5000 K, held it at 3200 K for 4.5 ps, cooled it to 1400 K in 9 ps and then to 100 K, and relaxed it. r²SCAN at 500 eV (PAW, Γ point, dipole correction) then relaxed it for up to 12 steps, towards 0.12 eV/Å. Atoms tagged 0 stayed where the potentials put them, and those tagged 2 moved as one body. The undoped stacks' and crystalline oxides' values were calculated beforehand in the DFT code, with the same PAW files. A threshold shift is the vacuum step of a blank, which is the same stack with a layer of HfO₂, less this stack's.", "check_against_measurements": "This method missed its check: for six elements, differences between mean shifts were 0.32 V off, where 0.25 was allowed and predicting no change gives 0.44. That supports a large change's direction, and not its size. The other quantities are unchecked. No measured shift was compared for Ca. No measured shift was compared for U.", "limits": "There is no silicon channel, gate metal or fixed charge, and the layer was put at the interface by hand. The potentials have no explicit long-range electrostatics. PET-MAD's energies favour large dipoles more than r²SCAN's do, so it probably exaggerates differences between layers. The slab's free faces can set its gap. The melt's height is fixed by an assumed volume for each oxide, which the added thickness mostly repeats.", "note": "This is one small glass. Its step scatters from glass to glass by 0.6 to 1.2 V, depending on the layer, so only the mean of many is a prediction. A state's shares are as the DFT code divides it among the atoms, and another division would give other shares.", "zero_of_the_shifts": "The blank only adds HfO₂ to HfO₂, which should shift nothing, yet its vacuum step lies 0.26 ± 0.05 V from that of the stack with no layer, for an unknown cause. So the zero of these shifts is unsure by about that much, and those from the blank were mostly more negative than the measured ones.", "threshold_shift_of_all_cells_V": {"mean": -0.321, "standard_error": 0.074, "cells": 124, "mean_from_the_stack_with_no_layer": -0.041}, "r2SCAN": {"vacuum_step_hafnia_less_silica_eV": 0.167, "slab_gap_eV": 1.607, "highest_filled_state_shares": {"O": 0.93, "Si": 0.0, "Hf": 0.06, "Ca": 0.0, "U": 0.01}, "lowest_empty_state_shares": {"O": 0.1, "Si": 0.0, "Hf": 0.0, "Ca": 0.0, "U": 0.9}, "threshold_shift_V": -2.552, "largest_force_left_eV_per_angstrom": 0.717, "dopants": {"Ca": {"effective_coordination_number": 5.31, "oxygen_bond_angstrom": 2.375, "share_of_its_oxygens_on_Si": 0.68, "share_of_its_oxygens_on_Hf": 0.36}, "U": {"effective_coordination_number": 5.22, "oxygen_bond_angstrom": 2.065, "share_of_its_oxygens_on_Si": 0.13, "share_of_its_oxygens_on_Hf": 0.74}}, "Si_O_Si_bridges": 42, "oxygens_on_one_Si": 12, "O_O_bonds": 0}, "structure_from_the_learned_potentials": {"cell_angstrom": [10.5, 10.5, 30.0], "elements": "O Si Si Si O O O Si O O O Si Si O Si O Si Si Si O Si O O Si O O O Si Si O O O O O Si O O Si O O Si O O O O Si O O Si O O O O Si O Si O O O Si Si O O Si O O O O O O O O Hf O O Hf O O O O Hf O O Hf Hf O Hf O O O Hf O Hf O O O O O Hf O Hf O O O Hf O O Hf O O Hf Hf O O Hf O O O O Hf Hf O O O O Hf O Hf O O Hf O O O Hf O O O Hf O Hf O O Hf O Ca O Ca Ca O O O O O O O O U U Ca O O O U O U O O", "tags": "111000111110010001101110010110011100010110000011001010110000011100100001212122111212211222111112212121112212111121222211221111222212112222221121111111111111111111111111", "positions_angstrom": [[4.144, 3.169, 12.726], [3.917, 4.445, 11.677], [6.753, 6.847, 9.449], [1.159, 3.825, 6.251], [6.919, 7.622, 6.267], [6.469, 1.469, 6.488], [10.072, 4.328, 10.222], [9.325, 4.415, 13.908], [0.689, 0.43, 14.665], [7.298, 0.576, 11.3], [3.712, 9.114, 11.447], [8.874, 3.632, 6.576], [10.361, 4.846, 8.752], [9.423, 0.092, 18.172], [3.841, 4.795, 6.055], [1.033, 4.197, 7.838], [7.846, 0.888, 7.165], [8.22, 1.325, 10.249], [3.296, 10.358, 10.485], [4.77, 3.497, 5.656], [8.536, 4.375, 10.782], [10.178, 3.011, 14.261], [4.779, 9.915, 13.809], [8.081, 8.376, 7.15], [1.217, 0.791, 8.488], [8.742, 4.476, 12.363], [1.856, 8.238, 7.668], [3.784, 8.878, 13.078], [0.466, 0.019, 9.672], [8.982, 2.022, 6.87], [10.392, 9.069, 9.12], [5.331, 5.277, 11.834], [6.073, 7.531, 10.774], [1.691, 10.417, 10.727], [2.26, 1.358, 7.385], [3.602, 4.779, 7.654], [3.718, 9.927, 8.878], [1.647, 9.658, 15.137], [2.317, 4.683, 5.462], [7.927, 2.924, 10.348], [3.688, 3.104, 14.337], [7.567, 8.204, 8.71], [1.594, 2.268, 6.236], [10.159, 4.002, 5.625], [4.715, 6.122, 5.733], [6.066, 3.047, 6.539], [4.02, 3.888, 10.141], [4.427, 0.915, 10.811], [0.318, 7.854, 8.144], [0.245, 6.421, 8.918], [9.791, 0.913, 10.313], [8.157, 9.908, 6.609], [2.186, 2.539, 14.447], [4.162, 3.597, 8.596], [10.139, 5.742, 14.369], [5.721, 6.766, 12.339], [7.372, 3.883, 6.014], [3.384, 2.216, 8.197], [7.768, 0.681, 8.751], [3.17, 9.232, 7.502], [5.41, 7.195, 6.743], [2.584, 5.19, 12.008], [7.679, 5.615, 10.018], [0.775, 2.036, 15.024], [5.585, 6.609, 8.258], [2.811, 0.039, 6.608], [4.703, 1.955, 14.852], [9.612, 7.793, 7.023], [8.996, 4.578, 7.899], [4.389, 8.449, 6.811], [5.712, 3.369, 8.111], [4.312, 7.345, 12.987], [4.175, 10.466, 24.109], [9.536, 5.256, 20.505], [5.648, 10.467, 22.724], [3.05, 10.364, 20.405], [2.883, 8.724, 24.481], [8.168, 6.965, 22.53], [8.597, 8.466, 16.351], [7.008, 8.745, 20.898], [4.879, 0.144, 15.888], [8.171, 3.466, 22.531], [9.557, 8.792, 20.479], [4.175, 3.467, 24.112], [6.759, 5.219, 23.016], [4.32, 8.683, 20.639], [0.542, 5.214, 19.076], [5.642, 6.968, 22.722], [0.076, 1.716, 24.532], [0.076, 8.718, 24.534], [5.626, 1.626, 19.172], [8.157, 5.916, 16.699], [8.402, 3.467, 20.439], [2.933, 10.219, 15.965], [7.073, 10.398, 18.988], [2.922, 10.468, 22.523], [5.323, 8.715, 24.537], [1.852, 8.681, 20.873], [9.427, 3.466, 24.112], [5.925, 1.334, 17.171], [1.509, 5.221, 23.01], [1.697, 1.741, 20.823], [9.817, 3.379, 18.834], [1.89, 3.471, 18.846], [1.512, 1.719, 23.009], [0.391, 6.97, 22.719], [5.431, 5.27, 17.114], [6.762, 1.717, 23.017], [1.716, 5.202, 20.89], [4.273, 5.289, 20.67], [5.734, 8.713, 19.169], [8.578, 7.092, 20.341], [5.647, 3.468, 22.725], [7.015, 5.099, 20.915], [1.512, 8.719, 23.007], [0.396, 10.468, 22.718], [0.074, 5.218, 24.534], [5.321, 5.218, 24.538], [4.544, 7.022, 18.773], [3.196, 3.469, 20.441], [9.425, 6.967, 24.112], [8.173, 10.461, 22.531], [5.976, 9.138, 16.987], [4.473, 10.423, 18.879], [10.396, 4.929, 17.041], [8.468, 10.377, 20.455], [2.92, 3.469, 22.528], [9.43, 10.465, 24.111], [8.134, 5.219, 24.485], [8.136, 1.719, 24.486], [10.122, 6.969, 16.516], [2.88, 5.223, 24.481], [4.189, 1.649, 20.666], [6.987, 1.84, 20.789], [6.761, 8.717, 23.015], [2.916, 6.976, 22.526], [0.395, 3.469, 22.719], [2.884, 1.72, 24.48], [4.172, 6.969, 24.11], [5.324, 1.717, 24.538], [3.069, 7.007, 20.381], [1.753, 0.217, 18.758], [8.134, 8.716, 24.488], [5.777, 5.293, 19.286], [7.269, 3.771, 18.746], [6.629, 7.295, 15.564], [9.555, 1.598, 20.455], [5.64, 1.344, 12.746], [6.02, 9.807, 10.04], [0.716, 8.561, 15.845], [7.066, 7.009, 19.024], [9.986, 6.946, 18.552], [6.873, 6.995, 13.364], [4.71, 3.464, 19.007], [8.482, 2.149, 16.704], [4.312, 7.333, 15.742], [3.672, 4.583, 14.959], [8.429, 4.028, 16.832], [7.969, 10.374, 16.813], [1.933, 6.231, 13.772], [2.179, 6.339, 18.659], [1.838, 6.295, 16.108], [7.058, 0.1, 15.155], [3.6, 5.909, 16.783], [7.977, 4.165, 14.789], [0.585, 1.731, 18.784], [0.679, 2.085, 16.663], [2.299, 8.852, 13.779]]}, "structure_after_r2SCAN": {"cell_angstrom": [10.5, 10.5, 30.0], "elements": "O Si Si Si O O O Si O O O Si Si O Si O Si Si Si O Si O O Si O O O Si Si O O O O O Si O O Si O O Si O O O O Si O O Si O O O O Si O Si O O O Si Si O O Si O O O O O O O O Hf O O Hf O O O O Hf O O Hf Hf O Hf O O O Hf O Hf O O O O O Hf O Hf O O O Hf O O Hf O O Hf Hf O O Hf O O O O Hf Hf O O O O Hf O Hf O O Hf O O O Hf O O O Hf O Hf O O Hf O Ca O Ca Ca O O O O O O O O U U Ca O O O U O U O O", "tags": "111000111110010001101110010110011100010110000011001010110000011100100001212122111212211222111112212121112212111121222211221111222212112222221121111111111111111111111111", "positions_angstrom": [[4.151, 3.139, 12.715], [3.923, 4.396, 11.645], [6.743, 6.868, 9.413], [1.159, 3.825, 6.251], [6.919, 7.622, 6.267], [6.469, 1.469, 6.488], [10.032, 4.333, 10.214], [9.021, 4.293, 13.662], [0.373, 0.295, 14.134], [7.281, 0.607, 11.302], [3.686, 9.01, 11.337], [8.874, 3.632, 6.576], [10.361, 4.846, 8.752], [9.359, 0.059, 18.015], [3.841, 4.795, 6.055], [1.033, 4.197, 7.838], [7.846, 0.888, 7.165], [8.215, 1.31, 10.234], [3.293, 10.328, 10.483], [4.77, 3.497, 5.656], [8.437, 4.352, 10.602], [9.924, 2.928, 13.941], [4.471, 9.806, 13.811], [8.081, 8.376, 7.15], [1.217, 0.791, 8.488], [8.463, 4.48, 12.168], [1.856, 8.238, 7.668], [3.627, 8.73, 12.956], [0.468, 0.02, 9.678], [8.982, 2.022, 6.87], [10.392, 9.069, 9.12], [5.333, 5.229, 11.746], [6.086, 7.522, 10.754], [1.692, 10.423, 10.73], [2.26, 1.358, 7.385], [3.602, 4.779, 7.654], [3.718, 9.927, 8.878], [1.216, 9.484, 14.677], [2.317, 4.683, 5.462], [7.898, 2.9, 10.146], [3.34, 2.944, 14.14], [7.567, 8.204, 8.71], [1.594, 2.268, 6.236], [10.159, 4.002, 5.625], [4.715, 6.122, 5.733], [6.066, 3.047, 6.539], [4.023, 3.807, 10.136], [4.431, 0.85, 10.885], [0.318, 7.854, 8.144], [0.245, 6.421, 8.918], [9.788, 0.912, 10.311], [8.157, 9.908, 6.609], [1.894, 2.333, 13.842], [4.162, 3.597, 8.596], [9.795, 5.626, 14.156], [5.706, 6.716, 12.261], [7.372, 3.883, 6.014], [3.384, 2.216, 8.197], [7.768, 0.681, 8.751], [3.17, 9.232, 7.502], [5.41, 7.195, 6.743], [2.572, 5.136, 11.902], [7.644, 5.61, 9.873], [0.533, 1.873, 14.578], [5.585, 6.609, 8.258], [2.811, 0.039, 6.608], [4.225, 1.798, 14.863], [9.612, 7.793, 7.023], [8.996, 4.578, 7.899], [4.389, 8.449, 6.811], [5.712, 3.369, 8.111], [4.281, 7.259, 12.868], [3.927, 10.302, 23.666], [9.253, 5.103, 20.143], [5.399, 10.303, 22.281], [2.81, 10.254, 19.94], [2.634, 8.56, 24.038], [7.919, 6.801, 22.087], [8.242, 8.369, 16.159], [6.785, 8.6, 20.429], [4.295, -0.033, 15.839], [7.922, 3.302, 22.088], [9.329, 8.617, 20.139], [3.927, 3.303, 23.669], [6.511, 5.055, 22.573], [4.113, 8.626, 20.166], [0.247, 5.033, 18.747], [5.394, 6.804, 22.279], [-0.172, 1.552, 24.089], [-0.173, 8.554, 24.092], [5.442, 1.586, 18.729], [7.937, 5.677, 16.399], [8.137, 3.302, 20.04], [2.396, 9.985, 15.671], [6.924, 10.197, 18.496], [2.674, 10.304, 22.08], [5.075, 8.551, 24.094], [1.641, 8.535, 20.409], [9.179, 3.302, 23.669], [5.878, 1.15, 16.716], [1.26, 5.057, 22.567], [1.518, 1.548, 20.372], [9.492, 3.264, 18.438], [1.572, 3.297, 18.454], [1.264, 1.554, 22.566], [0.143, 6.806, 22.276], [5.118, 5.186, 16.712], [6.514, 1.553, 22.574], [1.476, 5.048, 20.46], [4.022, 5.138, 20.184], [5.522, 8.566, 18.752], [8.314, 6.96, 19.929], [5.399, 3.304, 22.282], [6.744, 4.929, 20.449], [1.263, 8.555, 22.565], [0.148, 10.304, 22.276], [-0.175, 5.054, 24.092], [5.072, 5.054, 24.095], [4.261, 6.94, 18.338], [2.932, 3.296, 20.004], [9.177, 6.803, 23.669], [7.925, 10.297, 22.088], [5.679, 9.022, 16.502], [4.222, 10.366, 18.22], [10.204, 4.745, 16.67], [8.316, 10.254, 20.018], [2.672, 3.305, 22.085], [9.182, 10.3, 23.668], [7.885, 5.055, 24.042], [7.888, 1.555, 24.044], [9.83, 6.803, 16.137], [2.632, 5.059, 24.038], [4.015, 1.48, 20.187], [6.762, 1.63, 20.33], [6.512, 8.553, 22.572], [2.667, 6.812, 22.083], [0.146, 3.305, 22.276], [2.635, 1.556, 24.038], [3.924, 6.805, 23.667], [5.075, 1.553, 24.095], [2.834, 6.894, 19.978], [1.562, 0.052, 18.312], [7.885, 8.552, 24.045], [5.52, 5.126, 18.829], [6.924, 3.476, 18.319], [6.277, 7.011, 15.459], [9.354, 1.524, 20.15], [5.632, 1.24, 12.879], [6.019, 9.82, 10.069], [0.17, 8.418, 15.222], [6.781, 6.863, 18.567], [9.736, 6.768, 18.191], [6.834, 6.921, 13.313], [4.387, 3.309, 18.512], [8.404, 1.927, 16.301], [3.929, 7.227, 15.449], [3.117, 4.388, 14.815], [8.307, 3.789, 16.495], [7.548, 10.252, 16.378], [1.562, 6.14, 13.506], [1.929, 6.139, 18.275], [1.471, 6.355, 15.788], [7.026, 0.064, 14.598], [3.213, 5.811, 16.507], [7.665, 3.919, 14.495], [0.304, 1.526, 18.38], [0.554, 1.921, 16.201], [2.055, 8.663, 13.437]]}, "run_times": ["melt and quench of 2 cells with the learned potential PET-MAD, 64 runs (168 atoms): 3,967 to 7,503 s each on 4 vCPUs (AMD EPYC).", "r²SCAN relaxation, 128 runs (168 atoms): 435 to 2,648 s each on 16 vCPUs (AMD EPYC, Intel Xeon).", "HSE06 single point, 4 runs (168 atoms): 721 to 2,052 s each on 16 vCPUs (AMD EPYC, Intel Xeon)."]}